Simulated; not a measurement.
{"formula": "Sc3MgO", "space_group": "Cmcm", "property": "electric field gradients and quadrupole couplings", "method": {"name": "r²SCAN", "program": "dft", "known_error": "In our tests on 74 crystals, 83 quadrupole couplings of various elements lay typically 10% from the measured ones, and within 25% four times in five, though small ones can be far off."}, "notes": ["The gradients are for atoms at rest. Vzz is the tensor's principal value of largest size. A coupling is the size of eQVzz/h, for the isotope's tabulated quadrupole moment Q (Stone, IAEA, INDC(NDS)-0833, 2021). A site's number counts its element's sites in the structure's order."], "caution": "Some of these results are doubtful; see the notes after them.", "values": {"sites": {"Sc1": {"Vzz_1e21_V_per_m2": -4.76, "asymmetry": 0.33, "Vzz_axis": "along a", "isotope": "45Sc", "quadrupole_coupling_size_MHz": 25.3, "highest_NQR_line_MHz": 5.36}, "Sc2": {"Vzz_1e21_V_per_m2": -0.72, "asymmetry": 0.04, "Vzz_axis": "at 59° to its shortest bond (to O)", "isotope": "45Sc", "quadrupole_coupling_size_MHz": 3.82, "highest_NQR_line_MHz": 0.818}, "Mg": {"Vzz_1e21_V_per_m2": 1.29, "asymmetry": 0.74, "isotope": "25Mg", "quadrupole_coupling_size_MHz": 6.2, "highest_NQR_line_MHz": 1.71}, "O": {"Vzz_1e21_V_per_m2": 0.69, "asymmetry": 0.79, "isotope": "17O", "quadrupole_coupling_size_MHz": 0.428, "highest_NQR_line_MHz": 0.117}}}, "structure": {"cell": {"a": 3.311, "b": 12.385, "c": 8.992}, "sites": [["Sc", "4c", 0, 0.0333, 0.25], ["Sc", "8f", 0, 0.382, 0.0385], ["Mg", "4c", 0, 0.7409, 0.25], ["O", "4a", 0, 0, 0]], "relaxed_in": "r²SCAN", "starting_structure": "a calculated one from the Alexandria database"}, "ground_state": {"method": "r²SCAN", "program": "dft", "energy_above_hull_meV_per_atom": 58, "magnetic_order": "none"}, "notes_on_the_results": {"notes": ["At Mg and O, a coarser mesh of k-points may change the gradient by up to a quarter, or by 0.04 × 10²¹ V/m² where it is small.", "The remaining notes are on the crystal's structure and ground state.", "The crystal lies 58 meV per atom above another structure of this formula, one from OQMD in space group Pm-3m."]}, "run_times": {"this_property": ["r²SCAN single point with electric field gradients, 2 runs (10 atoms): 13 s (1,080 k-points) and 20 s (2,240 k-points) on 16 vCPUs (AMD EPYC)."]}}